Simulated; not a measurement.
{"formula": "Dy2Mn3Cu9P7", "space_group": "P-6", "property": "Bader charges", "method": {"name": "r²SCAN, with Bader's analysis of the density", "program": "our DFT code", "known_error": "In our tests on ten compounds of lanthanides with 4f in the core, our DFT code's charge on the lanthanide was 0.03 to 0.08 e higher than VASP's, and no other element's differed by more."}, "notes": ["Sites are numbered by element in the order of the structure's list, and are given only where an element's atoms differ by 0.05 e or more.", "A Bader charge is not an oxidation state: in a salt it's usually smaller, and in an alloy it also counts how the atoms share the space.", "Our own script averages the atoms' charges, and gives any maximum of the density on a bond between two like atoms of a non-metal or metalloid to those atoms.", "Electrons between the atoms, as in an electride, count as an atom's unless the density has a maximum there.", "The remaining notes are on the crystal's structure and ground state.", "Dy is calculated as trivalent, with its 4f electrons held in the core, so their moment and levels are left out. Its PAW file is pslibrary's, regenerated with an added f projector that was set by agreement with VASP.", "r²SCAN can give a metal moments that are too large, or that the real one lacks, and can choose the wrong order."], "caution": "The crystal's structure or ground state is in some doubt; see the notes after the results.", "structure": {"cell": {"a": 9.527, "c": 3.768}, "sites": [["Dy", "1a", 0, 0, 0], ["Dy", "1d", "1/3", "2/3", 0.5], ["Mn", "3j", 0.4458, 0.2048, 0], ["Cu", "3j", 0.0966, 0.7227, 0], ["Cu", "3k", 0.0456, 0.2861, 0.5], ["Cu", "3k", 0.4997, 0.4489, 0.5], ["P", "1f", "2/3", "1/3", 0.5], ["P", "3j", 0.0835, 0.461, 0], ["P", "3k", 0.2461, 0.2048, 0.5]], "relaxed_in": "r²SCAN", "starting_structure": "a measured one from the Crystallography Open Database"}, "values": {"mean_charges_e": {"Dy": 1.69, "Mn": 0.99, "Cu": 0.18, "P": -1.14}, "charges_of_unlike_sites_e": {"P1": -1.22, "P2": -1.11, "P3": -1.14}, "mean_basin_volumes_Å3": {"Dy": 15.4, "Mn": 11.1, "Cu": 11.7, "P": 18.1}}, "ground_state": {"method": "r²SCAN", "program": "our DFT code", "energy_above_hull_meV_per_atom": 0, "magnetic_order_without_4f_moments": "antiferromagnetic", "kind_of_order_is_decided_in_this_method": false}, "notes_on_the_results": {"notes": ["The remaining notes are on the crystal's structure and ground state.", "The magnetic order is undecided, since the lowest states are too close to rank with confidence.", "A non-collinear magnetic order, of which none was calculated, is likely to be lower.", "In its magnetic order, a distortion shifts atoms by up to 0.03 Å, which is averaged out in the structure that is given.", "The ground state's bands, in r²SCAN, touch or overlap only slightly, and that functional can close a real gap."]}, "run_times": {"this_property": ["Our DFT code, r²SCAN single point with Bader charges (42 atoms, 234 k-points, spin-polarised): 18 min on 16 vCPUs (AMD EPYC)."]}}